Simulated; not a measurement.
{"formula": "ScRu4ZnGa2", "space_group": "P4/mmm", "property": "Mössbauer parameters", "of": {"nucleus": "99Ru"}, "method": {"name": "r²SCAN", "program": "dft", "known_error": "In our tests its isomer shifts missed 11 measured ones by 0.06 mm/s on average, of a range of 1.9."}, "notes": ["The parameters are for atoms at rest. Velocities are for the γ ray of 89.4 keV. The coupling is eQVzz, for the excited level's tabulated quadrupole moment Q of +231 mb (Stone, IAEA, INDC(NDS)-0833, 2021).", "The hyperfine field rests on the calculated magnetic order, leaves out its orbital and dipolar parts, which can be as large, and isn't given as a value. In our tests on two oxides, with parallel spins, it was 0.9 and 2.9 times the measured one.", "The isomer shift is against Ru metal, from the density at the nucleus by a straight line that is fitted to the measured shifts of 11 sites. Four of those are complex ions, which we calculated in salts of our own choice. We haven't compared this nucleus's calculated couplings with measured ones.", "The gradients are those of the magnetic state, whose order, uneven filling of the orbitals or slight distortion can give a site a gradient or an asymmetry that the structure's symmetry forbids."], "caution": "The crystal's structure or ground state is in some doubt; see the notes after the results.", "structure": {"cell": {"a": 4.309, "c": 6.103}, "sites": [["Sc", "1a", 0, 0, 0], ["Ru", "4i", 0, 0.5, 0.2653], ["Zn", "1d", 0.5, 0.5, 0.5], ["Ga", "1b", 0, 0, 0.5], ["Ga", "1c", 0.5, 0.5, 0]], "relaxed_in": "r²SCAN", "starting_structure": "a calculated one from the Open Quantum Materials Database"}, "values": {"sites": {"Ru": {"isomer_shift_mm_per_s": -0.5, "quadrupole_coupling_mm_per_s": -0.24, "Vzz_1e21_V_per_m2": -3.11, "asymmetry": 0.46, "Vzz_axis": "at right angles to c", "contact_hyperfine_field_T": null}}}, "ground_state": {"method": "r²SCAN", "program": "dft", "energy_above_hull_meV_per_atom": 69, "magnetic_order": "ferromagnetic"}, "notes_on_the_results": {"notes": ["At Ru the calculation gives a contact hyperfine field of −11.3 T, counted as positive along the crystal's net spin moment.", "By Löwdin's projections, Ru's d orbitals hold 7.53 electrons, and dxy + dx²−y² − (dxz + dyz)/2 − dz² is −0.12, with z along the axis of Vzz. These counts move charge from anions to cations, so they compare only between sites with like neighbours, and to about 0.03 electron. A positive imbalance makes Vzz more positive, but uneven p orbitals, which aren't counted, often outweigh it.", "The remaining notes are on the crystal's structure and ground state.", "DFT often gives a metal weak moments that the real one lacks, so this one's may not be real.", "The ground state leaves out spin–orbit coupling, which is strong on Ru, and can change or remove the moments, and with them the order and any gap."]}, "run_times": {"this_property": ["r²SCAN single point with electric field gradients, 2 runs (8 atoms, spin-polarised): 30 s (1,694 k-points) and 89 s (3,528 k-points) on 16 vCPUs (Intel Xeon).", "r²SCAN single point (8 atoms, 768 k-points, spin-polarised): 78 s on 4 vCPUs (Intel Xeon).", "Together these used 37 vCPU-minutes."]}}